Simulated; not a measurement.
{"formula": "Cd4BeS5", "space_group": "I-4", "property": "point defect", "of": {"defect": "Be vacancy"}, "method": {"name": "r²SCAN supercell at one k-point, searched from several starting structures in PBEsol, corrected for its size, and set against HSE06's band edges", "program": "VASP 6.6.1, with our DFT code for the band edges and the permittivity, and pydefect 0.10.1 for the correction", "known_error": "This sort of defect wasn't checked systematically, but donors' levels deeper than 0.1 eV were 0.4 eV from measured ones on average, and anion vacancies' 0.6 eV, and localised holes were up to 0.8 eV too deep; formation energies were 0.5 eV off for Schottky and Frenkel pairs, nearly all in halides, and a like calculation of neutral oxygen vacancies was 0.8 eV off."}, "notes": ["The remaining notes are on the crystal's structure and ground state.", "The gap in r²SCAN is typically 20 to 30% too narrow, by our tests."], "caution": "Some of these results are doubtful; see the notes after them.", "structure": {"cell": {"a": 8.922, "c": 5.691}, "sites": [["Cd", "8g", 0.1045, 0.2902, 0.4999], ["Be", "2a", 0, 0, 0], ["S", "2c", 0, 0.5, 0.25], ["S", "8g", 0.0837, 0.8217, 0.786]], "relaxed_in": "r²SCAN", "starting_structure": "a calculated one, made by putting other elements into a structure from the Materials Project or the Crystallography Open Database and relaxing it with the learned potential PET-OMat"}, "values": {"host_band_gap_eV": 2.6, "stable_charges": [4, 2, 0, -1, -2], "further_charges_may_be_stable": true, "transition_levels": [{"charges": "+4/+2", "above_valence_band_eV": 0.03, "below_conduction_band_eV": 2.57}, {"charges": "+2/0", "above_valence_band_eV": 0.74, "below_conduction_band_eV": 1.86}, {"charges": "0/-1", "above_valence_band_eV": null, "below_conduction_band_eV": null}, {"charges": "-1/-2", "above_valence_band_eV": 1.28, "below_conduction_band_eV": 1.32, "kind": "hole localised at the defect"}], "formation_energy_with_fermi_level_at_valence_band_top_eV": {"+4": 0.98, "+3": 1.03, "+2": 1.03, "0": 2.51, "-1": 3.41, "-2": 4.69}, "formation_energy_with_fermi_level_in_mid_gap_eV": 2.09, "growth_for_these_energies": {"favours_the_defect": "most", "chemical_potentials_from_elements_at_0_K_eV": {"Be": -2.44}, "in_equilibrium_with": ["the phases into which the crystal would decompose, in its place", "elemental S", "solid BeS from the Materials Project"]}, "opposite_growth": {"chemical_potentials_from_elements_at_0_K_eV": {"Be": -0.82}, "in_equilibrium_with": ["the phases into which the crystal would decompose, in its place", "elemental Cd", "solid BeS from the Materials Project", "solid CdS from the Materials Project"], "adds_to_formation_energy_eV": 1.62}, "unpaired_electrons": {"+4": 0, "+2": 0, "0": 0, "-1": 1, "-2": 0}, "capture_of_a_carrier": {"charge_before": -1, "captures": "electron", "zero_phonon_line_eV": 1.32, "relaxation_energy_eV": 0.5, "mean_phonon_energy_meV": 18, "huang_rhys_factor": 27.5, "classical_barrier_to_nonradiative_capture_eV": 0.34, "emission_peak_if_radiative_eV": 0.82, "emission_width_at_300_K_eV": 0.38}}, "ground_state": {"method": "r²SCAN", "program": "our DFT code", "energy_above_hull_meV_per_atom": 25, "magnetic_order": "none"}, "notes_on_the_results": {"notes": ["Charges from +4 to −2 were calculated, in a supercell of 50 atoms whose images lie 10.6 Å apart. There, at one mean-value k-point, away from Γ, VASP relaxed 41 defect structures with PBEsol, and then, with r²SCAN, the best at each charge that the defect held. A relaxation stops, often at its first step in the second functional, once it is predicted to gain under 4 meV more in the first or 8 meV in the second, and that gain is counted. One that runs out of steps may have up to 50 meV left. The size correction (after Kumagai and Oba) uses a static permittivity of 9.1.", "Aligned by the mean electrostatic potential, HSE06's valence-band top lies 0.39 eV below r²SCAN's, and its conduction-band bottom 0.17 eV above r²SCAN's, whose gap is 2.04 eV with the supercell's settings. Unless it is said below, a deep level stays put while those edges move, so its depth changes by that edge's shift.", "The level (+4/+2) takes more than one electron at once, but there the charge +3 lies 0.03 eV higher, so near that a negative U isn't shown. The level (+2/0) takes more than one electron at once, and there the charge +1 lies at most 0.74 eV higher (which is what a free hole adds to the charge of 0), so the size of any negative U isn't known. The level (0/−1) isn't settled, since if the localised hole comes out too deep, it comes out too near the valence band. The crossing (0/−2) doesn't depend on that, and lies 1.09 eV above the valence-band top. At the level (−1/−2) the hole is localised on a single S (one with 3 Cd neighbours). Its energy is taken from the orbital that it empties, in the distorted cell with that orbital filled, since r²SCAN would spread it out, and moves with the valence-band top from r²SCAN to HSE06.", "At a charge of −2, its 4 nearest S (at first 2.14 Å away) move about 0.05 Å outwards. At a charge of 0, its 4 nearest S (at first 2.14 Å away) move by up to 0.1 Å outwards and 0.3 Å inwards, and two S have formed a bond of 2.10 Å. At a charge of +2, one S atom nearby moves 1.9 Å, into the empty site, and then has 2 S at 2.08 Å. At a charge of +4, one S atom nearby moves 1.8 Å towards the site, and then has 2 S at 1.98 to 2.10 Å, while one other S atom moves 1.8 Å towards the site, and 4 atoms have between them formed 3 S–S bonds of 1.98 to 2.11 Å. At a charge of −1 the defect has the localised hole. 68% of its orbital is on one S. The S's 3 bonds to Cd, of 2.47 Å, lengthen by 0.09 Å. The S moves 0.37 Å relative to those neighbours.", "These energies put the crystal 25 meV per atom above its competing phases of other formulas, which is within the functional's error, so it is taken as level with them, which narrows the chemical potentials' range or fixes them.", "At a charge of −1 the defect can capture an electron from the conduction-band bottom, which frees 1.32 eV. The atoms then move, by 5.2 amu^½ Å in mass-weighted distance, and give 0.50 eV to phonons, so the emission peaks at 0.82 eV. Of that relaxation, 0.12 eV is the correction for the cell's size, mostly for the ions' polarisation beyond it. The motion and its forces are only those within the cell. By the forces that set off that motion, the phonons' mean energy is 18 meV, and so the Huang–Rhys factor is 27. That makes the band 0.22 eV wide at half its height in the cold, and 0.38 eV at 300 K. The two states' parabolas cross 0.34 eV up, which is the classical barrier to capture without light. Any error in HSE06's gap passes into these energies. Stiff modes rule the phonons' mean energy, so the Huang–Rhys factor is a lower bound. In our tests in GaN, this method's emission peaks were 0.15 to 0.9 eV too low.", "At a charge of 0 or above, the vacancy's holes can bond the anions around it in many ways. So further starting structures brought those anions together, or moved one towards the empty site. The most promising new structures, if any, were also relaxed in r²SCAN, and count where it finds them clearly lower. A still lower one isn't ruled out. That near the valence-band top, and at so high a charge, (+4/+2) may not lie in the gap at all, given the error of the correction for the cell's size.", "These numbers aren't settled, and are only for information. Counted from the valence-band top, the runs put the level (0/−1) at 0.91 eV.", "With the Fermi level less than 0.25 eV below the conduction-band bottom its energy is below zero, so it would form until it had pushed the Fermi level back.", "The size correction reaches 2.4 eV, so the energy at a charge of +4 is less sure. The level (+4/+2) lies inside r²SCAN's own valence band, and would leave the gap if it moved with that edge to HSE06's. The charge −1 is stable by only 0.19 eV, which is within this method's error, so it may not be stable at all. Only the nearest neighbours are listed, so longer bonds may be left out. HSE06 often makes so wide a gap too narrow, by a few tenths of an eV or, in the widest, by over 2 eV, so levels may lie further from one edge or both than is given, and one just inside the true gap may be missed. The edges' error also passes into the formation energies of charged states, and of those with a shallow or localised carrier."]}, "run_times": {"this_property": ["Our DFT code, r²SCAN single point (10 atoms, 45 k-points): 7 s on 4 vCPUs (Intel Xeon 6975P-C).", "Our DFT code, HSE06 single point (10 atoms, 45 k-points): 35 s on 16 vCPUs (AMD EPYC).", "Our DFT code, r²SCAN single point with band energies (10 atoms, 5×5×5 k-mesh, bands at 4 k-points): 13 s on 4 vCPUs (AMD EPYC).", "Our DFT code, r²SCAN DFPT Γ-point phonons, permittivity and Born charges with their ground state (10 atoms, 81 k-points, further k-points of its own for the field's response): 49 s on 16 vCPUs (AMD EPYC).", "pydefect, finite-size charge corrections, 47 runs: 2 to 4 s each on 4 vCPUs, summing to 2.3 min.", "Its runs, timed or not, include those on the perfect crystal, and any on an element, but not those behind its hull of competing phases."]}}